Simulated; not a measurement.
{"formula": "Ag5Zn", "space_group": "R-3c", "property": "plasma frequency and Fermi velocity", "method": {"name": "r²SCAN", "program": "The DFT code and BoltzTraP2 26.3.1", "known_error": "In our tests on 28 metals, its plasma frequencies missed the measured ones by 13% in the median and were mostly too high, most of all in the magnets Fe and FeSn, at 1.7 and 2.6 times the measured."}, "notes": ["BoltzTraP2 interpolated the bands from 6944 irreducible k-points. The sums over the Fermi surface are at 300 K, without spin–orbit coupling. The plasma frequency is Drude's, unscreened. All electrons are taken to have one mean free path λ, which isn't calculated. Correlations that make electrons heavier are left out."], "structure": {"cell": {"a": 4.974, "c": 28.136}, "sites": [["Ag", "12c", 0, 0, 0.1672], ["Ag", "18e", 0.3373, 0, 0.25], ["Zn", "6b", 0, 0, 0]], "relaxed_in": "r²SCAN", "starting_structure": "a calculated one from the Open Quantum Materials Database"}, "values": {"plasma_frequency_eV": 7.85, "rms_fermi_velocity_1e5_m_per_s": 12.3, "resistivity_times_mean_free_path_1e-16_ohm_m2": 10.2, "lowest_plasma_frequency_eV": 7.76, "highest_plasma_frequency_eV": 8.02, "resistivity_times_mean_free_path_along_best_axis_1e-16_ohm_m2": 10.1, "resistivity_times_mean_free_path_along_worst_axis_1e-16_ohm_m2": 10.3}, "ground_state": {"method": "r²SCAN", "program": "dft", "energy_above_hull_meV_per_atom": 13, "magnetic_order": "none"}, "notes_on_the_results": {"notes": ["The plasma frequency is 7.76 eV in the ab plane and 8.02 along c, with a root mean square of 7.85. On their own k-mesh, these sums have 0.26 states per eV and atom at the Fermi level.", "The resistivity times λ is 10.3 × 10⁻¹⁶ Ω m² in the ab plane and 10.1 along c, with a harmonic mean of 10.2."]}, "run_times": {"this_property": ["r²SCAN single point with band energies (12 atoms, 256 k-points, bands at 50 k-points): 23 s on 4 vCPUs (Intel Xeon).", "r²SCAN single point with band energies, 23 runs (12 atoms, 256 k-points): from 18 s (bands at 132 k-points) to 55 s (bands at 579 k-points) on 16 vCPUs (Intel Xeon), summing to 12 min.", "BoltzTraP2, band interpolation and Boltzmann transport, 5 runs (12 atoms, 7 bands): from 15 s (132 irreducible k-points) to 48 s (2,317 irreducible k-points) on 4 vCPUs (AMD EPYC), summing to 1.9 min.", "BoltzTraP2, band interpolation and Boltzmann transport (12 atoms, 7 bands, 6,944 irreducible k-points): 2.6 min on 32 vCPUs (AMD EPYC).", "Together these used 4.7 vCPU-hours."]}}